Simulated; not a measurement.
{"formula": "Rb2TbErTe4", "space_group": "P2/m", "property": "relaxed structure and formation energy", "method": {"name": "r²SCAN+rVV10", "program": "our DFT code"}, "notes": ["A learned potential took the relaxation's first steps, and DFT finished it. No distortion of lower symmetry was looked for, except any that an order of spins or orbitals brings, so the crystal may be unstable against one.", "The hull is built from a list of measured and predicted phases of these elements, in the same method. Most of those were relaxed by a learned potential and then loosely by DFT, which in a few left the potential's cell as it was.", "A label such as Rb1 counts that element's sites, in the structure's order.", "The formation energy is relative to bcc Rb, hcp Tb (taken without spin, though weak 5d moments would lower that metal by about 20 meV per atom in r²SCAN with 4f frozen), hcp Er (taken without spin, though weak 5d moments would lower that metal by about 20 meV per atom in r²SCAN with 4f frozen) and trigonal Te.", "Our list of phases has no other structure of this formula, so none was compared.", "Tb and Er are calculated as trivalent, with their 4f electrons held in the core, so those moments and levels are left out. Their PAW files are pslibrary's, regenerated with an added f projector that was set by agreement with VASP.", "Holding 4f in the core leaves false steps in formation energy from one lanthanide to the next. The energy above the hull mostly cancels these steps. A frozen 4f shell overstates the lanthanides' contraction. In our r²SCAN tests against measured cells, insulators' volumes were typically 2% too large with Pr or Nd and 1 to 2% too small with Dy to Tm, against 0.5% too large with Y, La or Lu.", "The gap in r²SCAN+rVV10 is typically 20 to 30% too narrow, by our tests."], "values": {"formation_energy_eV_per_atom": -1.644, "energy_above_hull_meV_per_atom": 0, "band_gap_eV": 1.57, "gap_is_direct": true, "least_direct_gap_eV": 1.57, "density_g_per_cm3": 5.74, "volume_Å3_per_atom": 36.46, "magnetic_order_without_4f_moments": "none", "dimensions_of_bonding": 3, "is_polar": false, "nearest_neighbours_Å": {"Er–Te": 3.07, "Tb–Te": 3.1, "Rb–Te": 3.6}, "neighbours": {"Rb1": "6 Te at 3.62 Å [RbTe₆ octahedron, angles 76 to 104°]", "Rb2": "6 Te at 3.60 Å [RbTe₆ octahedron, angles 76 to 104°]", "Tb": "6 Te at 3.10 Å [TbTe₆ octahedron, angles 87 to 93°]", "Er": "6 Te (2 at 3.07 and 4 at 3.08 Å) [ErTe₆ octahedron, angles 87 to 93°]", "Te1": "1 Er at 3.07 Å, 2 Tb at 3.10 Å and 3 Rb (2 at 3.60 and 1 at 3.62 Å)", "Te2": "2 Er at 3.08 Å, 1 Tb at 3.10 Å and 3 Rb (1 at 3.60 and 2 at 3.62 Å)"}, "lowest_mixture_of_other_formulas": [{"formula": "RbErTe2", "space_group": "R-3m", "share_of_atoms": 0.5, "formation_energy_eV_per_atom": -1.63, "structure_is_by_analogy": true}, {"formula": "RbTbTe2", "space_group": "R-3m", "share_of_atoms": 0.5, "formation_energy_eV_per_atom": -1.657, "structure_is_by_analogy": true}], "energy_above_that_mixture_meV_per_atom": 0}, "structure": {"cell": {"a": 7.74, "b": 4.468, "c": 8.819, "beta": 107.01}, "sites": [["Rb", "1a", 0, 0, 0], ["Rb", "1e", 0.5, 0.5, 0], ["Tb", "1f", 0, 0.5, 0.5], ["Er", "1g", 0.5, 0, 0.5], ["Te", "2m", 0.2367, 0, 0.7018], ["Te", "2n", 0.2692, 0.5, 0.2995]], "relaxed_in": "r²SCAN+rVV10", "before_relaxation": {"source": "a calculated one from the Alexandria database", "space_group": "P2/m", "cell": {"a": 7.826, "b": 4.519, "c": 8.941, "beta": 106.96}, "sites": [["Rb", "1a", 0, 0, 0], ["Rb", "1e", 0.5, 0.5, 0], ["Tb", "1f", 0, 0.5, 0.5], ["Er", "1g", 0.5, 0, 0.5], ["Te", "2m", 0.2356, 0, 0.6994], ["Te", "2n", 0.2699, 0.5, 0.3018]]}}, "notes_on_the_results": {"notes": ["Through its 6 Te, Tb shares edges with 2 Tb and 4 Er. Through its 6 Te, Er shares edges with 4 Tb and 2 Er. That count leaves out Rb.", "No moments survive from a start with parallel spins.", "The band gap is direct, at Γ. The conduction bands are as low at the zone-boundary point k = (0.5, 0.5, −0.5), to within 0.01 eV. The calculation leaves out spin–orbit coupling, which may narrow its gap. In our tests on 257 tellurides, it took 0.2 eV off the gap in the median, and up to 0.6. Here k is in the reciprocal axes of the conventional cell.", "A further run with spin–orbit coupling gave no result, since in it the electrons did not reach self-consistency."], "on_the_method": {"known_error": "On compounds with a large volume per atom in our tests, it missed measured formation enthalpies by 0.06 eV per atom and volumes by 1.7% on average. Its competing phases and elements may have used any of our builds. Put on one zero, their energies agreed within 0.13 meV per atom in nine of ten, but about one magnetic run in fifty ended in another state."}}, "run_times": {"relaxation_and_ground_state": ["The learned potential PET-OMat, first guess at the structure, which DFT may not use (8 atoms): 10 s on 4 vCPUs (AMD EPYC).", "Our DFT code, r²SCAN+rVV10 single point (8 atoms, 32 k-points, spin-polarised): 24 s on 4 vCPUs (Intel Xeon).", "Our DFT code, r²SCAN+rVV10 relaxation (8 atoms, 32 k-points, 6 steps): 24 s on 4 vCPUs (Intel Xeon).", "Our DFT code, r²SCAN+rVV10 relaxation (8 atoms, 140 k-points, 3 steps): 13 s on 16 vCPUs (Intel Xeon).", "Our DFT code, r²SCAN+rVV10 single point with band energies (8 atoms, 32 k-points, bands at 96 k-points): 11 s on 16 vCPUs (Intel Xeon).", "Our DFT code, r²SCAN+rVV10 single point with band energies (8 atoms, 32 k-points, bands at 21 k-points): 16 s on 4 vCPUs (Intel Xeon)."]}}